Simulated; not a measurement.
{"formula": "Ca3ZrSi2O9", "space_group": "P2_1/c", "property": "point defect", "of": {"defect": "N on O's site", "site": ["O", "4e", 0.3834, 0.6063, 0.7265]}, "method": {"name": "r²SCAN supercell at one k-point, searched from several starting structures in PBEsol, relaxed in VASP, given its energies by single points in our DFT code, corrected for its size, and set against HSE06's band edges", "program": "VASP 6.6.1 for the supercells' structures, with our DFT code for their energies, our DFT code for the band edges and the permittivity, and pydefect 0.10.1 for the correction", "known_error": "Twenty-four acceptors' levels were 0.26 eV from measured ones on average, and mostly too deep; formation energies were 0.5 eV off for Schottky and Frenkel pairs, nearly all in halides, and a like calculation of neutral oxygen vacancies was 0.8 eV off. All those tests but the oxygen vacancies' had VASP's energies for the supercells, and not our DFT code's. The cells weren't relaxed again in our DFT code, which would usually change the energies only slightly. A capture's relaxation and emission peak are more sensitive to that."}, "notes": ["Each charge's spin was chosen at a k-point that splits degenerate levels, and in PBEsol unless another came close there, so a higher one may be the true one. Only the nearest neighbours are listed, so longer bonds may be left out. HSE06 often makes so wide a gap too narrow, by a few tenths of an eV or, in the widest, by over 2 eV, so levels may lie further from one edge or both than is given, and one just inside the true gap may be missed. The edges' error also passes into the formation energies of charged states, and of those with a shallow or localised carrier.", "The remaining notes are on the crystal's structure and ground state.", "The gap in r²SCAN is typically 20 to 30% too narrow, by our tests."], "caution": "Some of these results are doubtful; see the notes after them.", "structure": {"cell": {"a": 7.374, "b": 10.181, "c": 10.425, "beta": 91.09}, "sites": [["Ca", "4e", 0.1183, 0.1721, 0.0883], ["Ca", "4e", 0.3646, 0.0788, 0.3871], ["Ca", "4e", 0.3732, 0.6955, 0.4003], ["Zr", "4e", 0.1228, 0.5643, 0.1149], ["Si", "4e", 0.1674, 0.6234, 0.6833], ["Si", "4e", 0.4017, 0.1352, 0.809], ["O", "4e", 0.0856, 0.0047, 0.2532], ["O", "4e", 0.095, 0.111, 0.511], ["O", "4e", 0.1063, 0.7363, 0.2436], ["O", "4e", 0.1418, 0.6191, 0.5308], ["O", "4e", 0.3061, 0.5002, 0.2631], ["O", "4e", 0.3425, 0.6083, 0.0154], ["O", "4e", 0.3557, 0.235, 0.2246], ["O", "4e", 0.3792, 0.1679, 0.9585], ["O", "4e", 0.3834, 0.6063, 0.7265]], "relaxed_in": "r²SCAN", "starting_structure": "a measured one from the Crystallography Open Database"}, "values": {"host_band_gap_eV": 6.33, "stable_charges": [1, 0, -1], "transition_levels": [{"charges": "+1/0", "above_valence_band_eV": null, "below_conduction_band_eV": null}, {"charges": "0/-1", "above_valence_band_eV": 2.21, "below_conduction_band_eV": 4.13}], "formation_energy_with_fermi_level_at_valence_band_top_eV": {"+1": null, "0": 2.31, "-1": 4.51}, "formation_energy_with_fermi_level_in_mid_gap_eV": 1.34, "growth_for_these_energies": {"favours_the_defect": "most", "chemical_potentials_from_elements_at_0_K_eV": {"N": -1.03, "O": -4.02}, "in_equilibrium_with": ["N₂ gas at 1000 K and 1 bar", "solid Ca₂SiO₄ from the Materials Project", "solid Ca₂Zr₇O₁₆ (structure by analogy)", "solid CaSi₂O₂N₂ from the Materials Project"]}, "unpaired_electrons": {"+1": null, "0": 1, "-1": 0}, "capture_of_a_carrier": {"charge_before": 0, "captures": "electron", "zero_phonon_line_eV": 4.13, "relaxation_energy_eV": 1.37, "mean_phonon_energy_meV": 80, "huang_rhys_factor": null, "classical_barrier_to_nonradiative_capture_eV": null, "emission_peak_if_radiative_eV": 2.76, "emission_width_at_300_K_eV": 0.81}}, "ground_state": {"method": "r²SCAN", "program": "our DFT code", "energy_above_hull_meV_per_atom": 0, "magnetic_order": "none"}, "notes_on_the_results": {"notes": ["Charges from +1 to −1 were calculated, in a supercell of 120 atoms whose images lie 12.6 Å apart. There, at one mean-value k-point, away from Γ, VASP relaxed twelve defect structures with PBEsol, and then, with r²SCAN, the best at each charge that the defect held. A relaxation stops, often at its first step in the second functional, once it is predicted to gain under 4 meV more in the first or 8 meV in the second, and that gain is counted. One that runs out of steps may have up to 50 meV left. The size correction (after Kumagai and Oba) uses a static permittivity of 10.1 to 12.6 by axis. Of three sites it is on the one that is lowest at a charge of −1, by 0.96 and 1.03 eV in PBEsol. Its other charges were started only there, and on another site its levels may differ. Of the nine sites that O has, only three were calculated.", "Aligned by the mean electrostatic potential, HSE06's valence-band top lies 0.77 eV below r²SCAN's, and its conduction-band bottom 0.36 eV above r²SCAN's, whose gap is 5.21 eV with the supercell's settings. Unless it is said below, a deep level stays put while those edges move, so its depth changes by that edge's shift.", "The formation energies and levels are from single points in our DFT code with r²SCAN, at the same k-point, on the structures that VASP relaxed: the perfect cell's and the defect's at charges of +1, 0 and −1. The elements' energies are our DFT code's too, as the chemical potentials are. The structures, the spins, the orbitals that decide which states count and the relaxation that follows a capture are VASP's. So are r²SCAN's own gap and band edges above, and the energy by which the perfect crystal traps a carrier, which therefore compares only roughly with the energies here.", "At a charge of −1, it has 2 Si at 1.66 Å and 1 Ca at 2.38 Å, where O had 2 Si at 1.66 Å and 1 Ca at 2.53 Å. At a charge of 0, with one unpaired electron and 65% of the atoms' spin on one N, it has 2 Si at 1.71 Å and 1 Ca at 2.54 Å, where O had 2 Si at 1.66 Å and 1 Ca at 2.53 Å. At a charge of +1, with two unpaired electrons and 57% of the atoms' spin on one N, it has 2 Si at 1.74 Å, where O had 2 Si at 1.66 Å.", "At a charge of 0 the defect can capture an electron from the conduction-band bottom, which frees 4.13 eV. The atoms then move, by 2.0 amu^½ Å in mass-weighted distance, and give 1.37 eV to phonons, so the emission peaks at 2.76 eV. Of that relaxation, 0.41 eV is the correction for the cell's size, mostly for the ions' polarisation beyond it. The motion and its forces are only those within the cell. By the forces that set off that motion, the phonons' mean energy is 80 meV. That makes the band 0.78 eV wide at half its height in the cold, and 0.81 eV at 300 K. The classical barrier to capture and the Huang–Rhys factor are too sensitive to the small forces that were left on the initial structure to be given. Any error in HSE06's gap passes into these energies. Stiff modes rule the phonons' mean energy, so a Huang–Rhys factor made from it would be a lower bound. The electron is taken from its band's edge, though by this method it first traps itself in this crystal, by 1.03 eV, which would lower the zero-phonon line by as much. In our tests in GaN, this method's emission peaks were 0.15 to 0.9 eV too low.", "N₂ and O₂ are taken as no richer than at 1000 K and 1 bar, and all else is at 0 K. With the Fermi level less than 1.82 eV below the conduction-band bottom its energy is below zero, so it would form until it had pushed the Fermi level back.", "With two or more holes, this defect may have a lower structure than the search found, since the atoms around it can then bond or move in more ways than were tried. So the values that this is likeliest to change aren't given, and the others are for the structures that were found."]}, "run_times": {"this_property": ["Our DFT code, r²SCAN single point (60 atoms, 12 k-points): 11 s on 16 vCPUs (AMD EPYC).", "Our DFT code, HSE06 single point with band energies (60 atoms, 12 k-points, bands at 4 k-points): 5.7 min on 32 vCPUs (AMD EPYC).", "Our DFT code, r²SCAN single point with band energies (60 atoms, 36 k-points, bands at 4 k-points): 20 s on 16 vCPUs (AMD EPYC).", "Our DFT code, r²SCAN DFPT Γ-point phonons, permittivity and Born charges with their ground state (60 atoms, 12 k-points, further k-points of its own for the field's response): 5.7 min on 16 vCPUs (AMD EPYC).", "pydefect, finite-size charge corrections, 13 runs: 2 to 4 s each on 4 vCPUs, summing to 35 s.", "Our DFT code, r²SCAN single point, 4 runs (120 atoms, 1 k-point): from 98 s to 4.4 min (spin-polarised) on 4 vCPUs (Intel Xeon), summing to 11 min.", "Its runs, timed or not, include those on the perfect crystal, and any on an element, but not those behind its hull of competing phases."]}}